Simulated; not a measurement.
{"material": "amorphous SiO₂/largely crystalline HfO₂ with an oxide layer of 75% Ga and 25% Sn", "family": "dipole layers between amorphous silica and largely crystalline hafnia", "design": {"dopant": "Ga", "codopant": "Sn", "share": 25}, "added_cations_1e14_per_cm2": {"Ga": 5.44, "Sn": 1.81}, "method": "Learned potentials made this structure. NEP89 quenched the two films, and PET-MAD relaxed them, and then, with every mass set to 25 u, melted the middle of the stack at 5000 K, held it at 3200 K for 4.5 ps, cooled it to 1400 K in 9 ps and then to 100 K, and relaxed it. r²SCAN at 500 eV (PAW, Γ point, dipole correction) then relaxed it for up to 12 steps, towards 0.12 eV/Å. Atoms tagged 0 stayed where the potentials put them, and those tagged 2 moved as one body. The undoped stacks' and crystalline oxides' values were calculated beforehand in the DFT code, with the same PAW files. A threshold shift is the vacuum step of a blank, which is the same stack with a layer of HfO₂, less this stack's.", "check_against_measurements": "This method missed its check: for six elements, differences between mean shifts were 0.32 V off, where 0.25 was allowed and predicting no change gives 0.44. That supports a large change's direction, and not its size. The other quantities are unchecked. No measured shift was compared for Ga. No measured shift was compared for Sn.", "limits": "There is no silicon channel, gate metal or fixed charge, and the layer was put at the interface by hand. The potentials have no explicit long-range electrostatics. PET-MAD's energies favour large dipoles more than r²SCAN's do, so it probably exaggerates differences between layers. The slab's free faces can set its gap. The melt's height is fixed by an assumed volume for each oxide, which the added thickness mostly repeats.", "note": "This is one small glass. Its step scatters from glass to glass by 0.6 to 1.2 V, depending on the layer, so only the mean of many is a prediction. A state's shares are as the DFT code divides it among the atoms, and another division would give other shares.", "zero_of_the_shifts": "The blank only adds HfO₂ to HfO₂, which should shift nothing, yet its vacuum step lies 0.26 ± 0.05 V from that of the stack with no layer, for an unknown cause. So the zero of these shifts is unsure by about that much, and those from the blank were mostly more negative than the measured ones.", "threshold_shift_of_all_cells_V": {"mean": 0.078, "standard_error": 0.067, "cells": 119, "mean_from_the_stack_with_no_layer": 0.344}, "r2SCAN": {"vacuum_step_hafnia_less_silica_eV": -2.341, "slab_gap_eV": 2.881, "highest_filled_state_shares": {"O": 0.96, "Si": 0.03, "Hf": 0.0, "Sn": 0.0, "Ga": 0.01}, "lowest_empty_state_shares": {"O": 0.53, "Si": 0.05, "Hf": 0.0, "Sn": 0.38, "Ga": 0.03}, "threshold_shift_V": 1.286, "largest_force_left_eV_per_angstrom": 0.102, "dopants": {"Ga": {"effective_coordination_number": 4.14, "oxygen_bond_angstrom": 1.86, "share_of_its_oxygens_on_Si": 0.33, "share_of_its_oxygens_on_Hf": 0.57}, "Sn": {"effective_coordination_number": 4.46, "oxygen_bond_angstrom": 1.993, "share_of_its_oxygens_on_Si": 0.67, "share_of_its_oxygens_on_Hf": 0.11}}, "Si_O_Si_bridges": 43, "oxygens_on_one_Si": 11, "O_O_bonds": 0}, "structure_from_the_learned_potentials": {"cell_angstrom": [10.5, 10.5, 29.0], "elements": "O Si O O O Si Si Si Si O O Si O O Si O O Si O O O Si O O O O O Si Si Si O O O O O Si O Si O Si O O O Si Si O O O Si Si O O Si O Si O O O O O O Si O O Si O O O O O O Si Hf O O Hf O Hf O Hf O O Hf O Hf O O O O O Hf Hf Hf O O Hf O O O Hf O Hf O Hf O O O O Hf Hf Hf Hf O Hf O O O Hf O O O O O Hf O Hf O O O O Hf O O O O Hf O O O O O Hf O O O Sn Ga O Ga O O O O O O Ga Ga Ga O O O Ga Sn O O", "tags": "000101101000011110101101111000110100010111000001100111101000011001010111222211211122221111112221221122221111221112222112212122111112211121222211111111111111111111111", "positions_angstrom": [[9.705, 2.914, 5.388], [5.353, 4.503, 6.799], [2.316, 9.972, 5.913], [7.173, 3.15, 10.452], [0.91, 6.389, 7.729], [9.722, 5.852, 11.873], [6.573, 9.458, 10.955], [0.956, 6.766, 6.13], [1.811, 8.602, 11.168], [6.154, 0.969, 7.995], [7.594, 1.298, 5.826], [10.492, 2.656, 8.539], [0.578, 3.699, 7.443], [7.539, 8.411, 10.228], [4.16, 2.664, 11.102], [1.934, 7.35, 10.147], [2.004, 9.989, 10.313], [9.18, 1.547, 6.165], [5.691, 3.938, 13.67], [6.654, 5.392, 6.42], [0.752, 5.241, 11.925], [5.5, 2.305, 13.76], [1.204, 1.643, 8.917], [9.496, 10.34, 13.084], [9.369, 6.802, 13.142], [5.017, 4.097, 10.837], [8.742, 4.565, 11.986], [7.882, 5.614, 7.425], [3.874, 9.891, 6.45], [2.011, 6.292, 8.915], [0.288, 8.486, 11.622], [6.589, 5.936, 10.388], [5.508, 2.968, 6.282], [3.306, 5.721, 12.11], [10.183, 0.298, 5.815], [0.75, 9.684, 6.379], [4.953, 0.424, 5.747], [7.859, 6.935, 9.752], [9.308, 1.839, 7.764], [2.202, 4.8, 11.329], [9.977, 0.185, 10.276], [2.69, 3.231, 11.533], [0.666, 5.363, 5.307], [6.073, 1.426, 6.429], [3.725, 6.947, 6.612], [9.153, 5.271, 6.581], [5.13, 4.514, 8.42], [2.117, 4.886, 9.691], [8.701, 3.295, 10.986], [10.303, 4.247, 6.122], [4.221, 5.457, 6.155], [9.86, 3.372, 9.835], [0.857, 0.109, 9.367], [7.554, 0.146, 11.382], [6.326, 4.377, 9.639], [3.804, 10.355, 8.014], [9.158, 2.069, 11.927], [2.442, 7.147, 5.676], [4.506, 8.368, 6.375], [0.769, 9.697, 8.012], [0.193, 8.203, 5.913], [5.902, 8.41, 13.735], [7.311, 8.906, 14.354], [7.91, 7.113, 8.076], [4.909, 0.551, 8.964], [2.799, 8.69, 12.446], [7.689, 4.542, 8.647], [4.257, 1.826, 9.737], [3.37, 6.848, 8.208], [5.402, 9.965, 10.011], [9.27, 6.463, 10.399], [9.101, 0.505, 11.609], [0.87, 6.465, 23.255], [0.861, 2.463, 21.687], [0.869, 4.988, 21.871], [4.368, 1.211, 23.267], [0.606, 0.587, 18.414], [2.541, 10.062, 18.305], [2.619, 5.315, 23.687], [1.021, 2.171, 19.604], [2.684, 4.739, 16.364], [0.706, 9.177, 14.54], [6.117, 3.874, 22.161], [6.119, 0.063, 23.693], [0.866, 1.208, 23.267], [7.865, 10.242, 21.873], [8.27, 0.671, 18.675], [2.536, 3.582, 20.041], [0.84, 5.565, 18.328], [1.413, 3.013, 17.828], [1.097, 3.52, 15.959], [4.284, 2.288, 19.506], [7.868, 6.464, 23.258], [4.364, 7.712, 21.68], [0.868, 10.243, 21.866], [9.427, 4.83, 18.218], [2.616, 2.505, 23.641], [7.863, 2.465, 21.681], [2.661, 0.994, 19.86], [9.601, 9.788, 17.984], [6.12, 7.754, 23.635], [7.867, 1.213, 23.265], [4.368, 10.239, 21.878], [2.618, 3.873, 22.165], [9.649, 3.3, 19.802], [7.853, 6.057, 17.977], [2.581, 8.78, 19.983], [2.876, 6.313, 19.364], [6.117, 9.126, 22.163], [9.617, 9.129, 22.151], [6.247, 10.097, 18.392], [6.102, 4.939, 18.375], [9.116, 0.016, 15.979], [4.368, 6.459, 23.262], [2.611, 7.757, 23.632], [9.61, 2.509, 23.643], [7.863, 7.714, 21.672], [0.916, 7.276, 19.505], [6.07, 6.332, 19.807], [9.619, 5.32, 23.685], [4.367, 4.988, 21.872], [6.868, 1.497, 14.077], [9.618, 7.76, 23.622], [4.421, 7.558, 19.54], [4.364, 2.461, 21.682], [2.616, 9.125, 22.157], [5.656, 6.779, 13.794], [0.804, 1.908, 14.902], [7.643, 3.552, 18.032], [6.202, 8.851, 20.061], [7.898, 7.457, 19.555], [9.619, 0.065, 23.683], [6.118, 5.313, 23.686], [9.593, 8.865, 19.915], [4.05, 1.056, 17.841], [7.706, 2.323, 19.591], [2.613, 0.063, 23.686], [4.425, 9.034, 18.186], [7.867, 4.992, 21.87], [0.87, 7.714, 21.669], [6.114, 2.506, 23.636], [9.616, 3.876, 22.166], [6.09, 3.634, 20.062], [2.706, 7.047, 15.002], [2.793, 10.097, 16.117], [5.213, 5.406, 12.452], [10.424, 0.383, 14.707], [7.784, 8.754, 17.963], [3.728, 6.212, 16.12], [0.878, 8.581, 17.946], [4.357, 1.985, 14.876], [4.939, 6.376, 17.413], [4.338, 3.867, 18.233], [5.987, 1.144, 19.667], [9.923, 4.349, 16.341], [7.411, 0.081, 15.098], [10.038, 8.467, 13.232], [4.384, 0.608, 16.014], [5.83, 8.726, 12.16], [4.866, 1.858, 12.3], [6.162, 0.171, 16.466], [2.559, 4.685, 18.378], [2.733, 8.887, 14.423], [9.568, 6.3, 19.806], [4.724, 9.238, 14.525]]}, "structure_after_r2SCAN": {"cell_angstrom": [10.5, 10.5, 29.0], "elements": "O Si O O O Si Si Si Si O O Si O O Si O O Si O O O Si O O O O O Si Si Si O O O O O Si O Si O Si O O O Si Si O O O Si Si O O Si O Si O O O O O O Si O O Si O O O O O O Si Hf O O Hf O Hf O Hf O O Hf O Hf O O O O O Hf Hf Hf O O Hf O O O Hf O Hf O Hf O O O O Hf Hf Hf Hf O Hf O O O Hf O O O O O Hf O Hf O O O O Hf O O O O Hf O O O O O Hf O O O Sn Ga O Ga O O O O O O Ga Ga Ga O O O Ga Sn O O", "tags": "000101101000011110101101111000110100010111000001100111101000011001010111222211211122221111112221221122221111221112222112212122111112211121222211111111111111111111111", "positions_angstrom": [[9.705, 2.914, 5.388], [5.353, 4.503, 6.799], [2.316, 9.972, 5.913], [7.145, 3.078, 10.384], [0.91, 6.389, 7.729], [9.672, 5.747, 11.83], [6.518, 9.392, 10.939], [0.956, 6.766, 6.13], [1.742, 8.582, 11.135], [6.154, 0.969, 7.995], [7.594, 1.298, 5.826], [10.492, 2.656, 8.539], [0.578, 3.699, 7.443], [7.525, 8.344, 10.277], [4.135, 2.631, 11.093], [1.916, 7.341, 10.132], [1.946, 9.994, 10.336], [9.18, 1.547, 6.165], [5.494, 3.89, 13.726], [6.654, 5.392, 6.42], [0.709, 5.165, 11.902], [5.412, 2.237, 13.756], [1.204, 1.643, 8.917], [9.424, 10.232, 13.01], [9.28, 6.684, 13.09], [5.012, 4.051, 10.835], [8.682, 4.474, 11.962], [7.882, 5.614, 7.425], [3.874, 9.891, 6.45], [2.011, 6.292, 8.915], [0.22, 8.423, 11.571], [6.575, 5.889, 10.393], [5.508, 2.968, 6.282], [3.267, 5.669, 12.115], [10.183, 0.298, 5.815], [0.75, 9.684, 6.379], [4.953, 0.424, 5.747], [7.844, 6.886, 9.743], [9.308, 1.839, 7.764], [2.172, 4.76, 11.312], [9.918, 0.152, 10.218], [2.663, 3.192, 11.522], [0.666, 5.363, 5.307], [6.073, 1.426, 6.429], [3.725, 6.947, 6.612], [9.153, 5.271, 6.581], [5.13, 4.514, 8.42], [2.114, 4.878, 9.68], [8.661, 3.217, 10.95], [10.303, 4.247, 6.122], [4.221, 5.457, 6.155], [9.849, 3.351, 9.84], [0.83, 0.111, 9.354], [7.483, 0.091, 11.369], [6.317, 4.348, 9.62], [3.804, 10.355, 8.014], [9.106, 1.993, 11.895], [2.442, 7.147, 5.676], [4.506, 8.368, 6.375], [0.769, 9.697, 8.012], [0.193, 8.203, 5.913], [5.826, 8.338, 13.69], [7.245, 8.846, 14.254], [7.91, 7.113, 8.076], [4.909, 0.551, 8.964], [2.74, 8.642, 12.403], [7.689, 4.542, 8.647], [4.241, 1.815, 9.722], [3.37, 6.848, 8.208], [5.377, 9.924, 9.979], [9.253, 6.381, 10.367], [9.039, 0.436, 11.552], [0.777, 5.975, 23.009], [0.768, 1.973, 21.44], [0.776, 4.498, 21.625], [4.274, 0.721, 23.021], [0.509, 0.173, 18.211], [2.453, 9.682, 18.11], [2.526, 4.824, 23.441], [0.923, 1.768, 19.349], [2.644, 4.425, 16.134], [0.576, 8.937, 14.484], [6.024, 3.384, 21.915], [6.026, -0.428, 23.447], [0.773, 0.718, 23.02], [7.772, 9.751, 21.626], [8.203, 0.186, 18.543], [2.44, 3.158, 19.798], [0.749, 5.148, 18.086], [1.316, 2.628, 17.57], [1.05, 3.242, 15.721], [4.195, 1.869, 19.266], [7.775, 5.974, 23.011], [4.271, 7.222, 21.433], [0.774, 9.753, 21.619], [9.331, 4.39, 17.963], [2.523, 2.014, 23.395], [7.77, 1.974, 21.435], [2.559, 0.584, 19.655], [9.534, 9.362, 17.748], [6.027, 7.264, 23.388], [7.774, 0.722, 23.019], [4.276, 9.749, 21.632], [2.524, 3.382, 21.919], [9.558, 2.859, 19.574], [7.759, 5.618, 17.728], [2.5, 8.336, 19.744], [2.775, 5.89, 19.147], [6.024, 8.636, 21.916], [9.524, 8.638, 21.905], [6.202, 9.658, 18.173], [6.022, 4.497, 18.134], [9.066, -0.14, 15.864], [4.275, 5.969, 23.016], [2.518, 7.267, 23.386], [9.517, 2.018, 23.397], [7.77, 7.224, 21.426], [0.818, 6.85, 19.257], [5.986, 5.868, 19.581], [9.526, 4.829, 23.439], [4.274, 4.498, 21.626], [6.822, 1.494, 14.061], [9.525, 7.269, 23.376], [4.342, 7.119, 19.262], [4.271, 1.97, 21.436], [2.523, 8.635, 21.911], [5.574, 6.711, 13.79], [0.867, 1.644, 14.651], [7.565, 3.1, 17.792], [6.118, 8.381, 19.814], [7.81, 6.998, 19.298], [9.526, -0.426, 23.437], [6.025, 4.822, 23.439], [9.517, 8.396, 19.674], [3.92, 0.691, 17.642], [7.618, 1.873, 19.349], [2.52, -0.428, 23.44], [4.349, 8.651, 17.947], [7.774, 4.501, 21.624], [0.777, 7.223, 21.422], [6.022, 2.015, 23.39], [9.523, 3.386, 21.92], [6.005, 3.185, 19.815], [2.633, 6.833, 14.936], [2.644, 9.867, 15.969], [5.18, 5.35, 12.426], [10.395, 0.18, 14.604], [7.723, 8.314, 17.705], [3.698, 5.879, 15.909], [0.792, 8.168, 17.709], [4.284, 1.803, 14.841], [4.86, 6.018, 17.257], [4.245, 3.472, 18.006], [5.894, 0.704, 19.423], [9.83, 3.976, 16.086], [7.381, 0.029, 14.984], [9.902, 8.349, 13.142], [4.318, 0.3, 15.823], [5.732, 8.646, 12.115], [4.833, 1.803, 12.275], [6.121, -0.027, 16.345], [2.479, 4.284, 18.148], [2.609, 8.66, 14.348], [9.47, 5.843, 19.561], [4.617, 9.133, 14.48]]}, "run_times": ["melt and quench of 2 cells with the learned potential PET-MAD, 64 runs (165 atoms): 4,170 to 7,216 s each on 4 vCPUs (AMD EPYC).", "r²SCAN relaxation, 128 runs (165 atoms): 129 to 1,462 s each on 16 vCPUs (AMD EPYC, Intel Xeon).", "HSE06 single point, 4 runs (165 atoms): 573 to 1,313 s each on 16 vCPUs (AMD EPYC, Intel Xeon)."]}